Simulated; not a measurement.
{"formula": "In3Al5O12", "space_group": "Ia-3d", "property": "Bader charges", "method": {"name": "r²SCAN, with Bader's analysis of the density", "program": "our DFT code", "known_error": "In our tests on over 100 crystals, our DFT code's and VASP's mean charges of an element differed by 0.01 e in the median, and by about 0.3 e at most, in perchlorates, where our DFT code's match a calculation with all the electrons."}, "notes": ["A Bader charge is not an oxidation state: in a salt it's usually smaller, and in an alloy it also counts how the atoms share the space.", "Our own script averages the atoms' charges, and gives any maximum of the density on a bond between two like atoms of a non-metal or metalloid to those atoms.", "The remaining notes are on the crystal's structure and ground state.", "The gap in r²SCAN is typically 20 to 30% too narrow, by our tests."], "structure": {"cell": {"a": 11.834}, "sites": [["In", "24c", 0.125, 0, 0.25], ["Al", "16a", 0, 0, 0], ["Al", "24d", 0.375, 0, 0.25], ["O", "96h", 0.0287, 0.0521, 0.6499]], "relaxed_in": "r²SCAN", "starting_structure": "a calculated one from the Alexandria database"}, "values": {"mean_charges_e": {"In": 2.01, "Al": 2.57, "O": -1.57}, "mean_basin_volumes_Å3": {"In": 11.3, "Al": 3.4, "O": 13.0}}, "ground_state": {"method": "r²SCAN", "program": "our DFT code", "energy_above_hull_meV_per_atom": 48, "magnetic_order": "none"}, "run_times": {"this_property": ["Our DFT code, r²SCAN single point with Bader charges (80 atoms, 4×4×4 k-mesh): 33 s on 16 vCPUs (AMD EPYC)."]}}